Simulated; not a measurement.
{"molecule": "AcOH", "what": "How acetic acid ionises, takes up an electron and breaks into ions, in the gas", "formula": "C2H4O2", "smiles": "CC(O)=O", "about": "Each species is calculated as one molecule in vacuum, in its lowest form found. Molecules are chosen to fill series, and some have never been made.", "series": ["The ions of the acids RCOOH, in the gas", "Ions by the loss of CH3 from the acids RCOOH, in the gas", "Ions by the loss of OH from the acids RCOOH, in the gas", "Ions by the loss of H from the acids RCOOH, in the gas"], "method": {"program": "PySCF 2.15.1, with density fitting. Our own code converges most of its orbitals, by direct minimisation, moves the atoms, and does some of its sums in a faster order.", "structures": "Relaxed in ωB97X-D3(BJ) and def2-TZVP (def2-SVP on C and H past 12 atoms), with core potentials beyond Kr, and with diffuse s and p functions for an anion. Differences of its forces gave the harmonic vibrations. Hirshfeld's charges and spins rest on spherical, spin-restricted Hartree–Fock atoms in their ground configurations, with fractional fillings.", "search": "A neutral's shapes, conformers and spins were searched with the learned potential OrbMol-v2, and then with DFT. Each ion was relaxed in its likely spins, first in def2-SVP, from the neutral's structure, from forms that the potential proposed and, with up to 8 atoms, from stretched and bent ones. It's the lowest form that any start reached, even if its bonds changed. Other isomers weren't searched for, and may lie lower.", "energies": "Differences of single points on those structures, with all electrons and scalar relativity (X2C), in x2c-TZVPPall with diffuse s, p and d functions (on H, x2c-TZVPall with a diffuse s). Each electronic state is the lowest found in ωB97X-D3(BJ), and the other methods start from it. Open shells are unrestricted, and so is a singlet where that was found to lower it. The main method is ωB97M-V, whose VV10 term is added after convergence, and B2GP-PLYP is a double hybrid. Each species has the spin that is lowest in ωB97M-V, unless all three other functionals put another lower. PBE0, and r²SCAN more so, tend to spread a hole or an extra electron too widely, which makes such ions too stable. An anion counts only if it holds its electron, in ωB97M-V and at its own structure, since the energy of one that doesn't depends on the basis.", "CCSD(T)": "On BHandHLYP's determinant of the same state, in x2c-QZVPPall with diffuse s to f functions (on H, x2c-TZVPPall with diffuse s and p). The empty orbitals are cut to the natural ones with fillings over about 10⁻⁴, and MP2 adds the rest. The valence is correlated, with the outer core of groups 1 to 12 and the filled d shell of groups 13 and 14. It isn't extrapolated to a complete basis.", "shared_terms": "Every method's value includes the same spin–orbit shift, from two-component X2C with Boettger's screening, in a split-valence basis, with 30% exact and 70% non-collinear Slater exchange, whose spin part is scaled where a transition metal's spin would otherwise change. In tests that scaling itself lowered a state by up to 0.14 eV (2% of an ionisation energy), and which states had it isn't recorded. The shift can also miss much of a degenerate level's lowering, which matters most in small radicals of heavy metals. Adiabatic values and thresholds are for 0 K, with the same unscaled zero-point energies. Vertical ones have none. An affinity is positive where the anion lies below the neutral.", "neutrals_whose_search_was_refined_in_PBE0-D3(BJ)_in_dft": ["AcOH", "CH3", "OH", "OAc"]}, "checks_against_measurements": ["On 58 measured vertical ionisation energies of main-group molecules (all closed-shell, and mostly halides, hydrides and organics), ωB97M-V is off by a mean of 0.14 eV (1.3%), which passes the limit of 3% that was set beforehand, as do its trends. Its mean signed error is -0.7%, and its largest is 0.64 eV. Its differences between related molecules are 8% off, and 123 of the 123 that are clearly not zero have the right sign. The other methods' mean errors are PBE0-D3(BJ) 2.6% on 58, r²SCAN-D4 3.9% on 58, B2GP-PLYP-D3(BJ) 1.5% on 58, CCSD(T) 0.8% on 57.", "On 34 measured adiabatic ionisation energies of main-group molecules (mostly small hydrides, halides and alkyls, and none of Ga, In, Sn or Zn), ωB97M-V is off by a mean of 0.16 eV (1.6%), which passes the limit of 3% that was set beforehand, as do its trends. Its mean signed error is -1.5%, and its largest is 0.49 eV. Its differences between related molecules are 6% off, and 62 of the 63 that are clearly not zero have the right sign. The other methods' mean errors are PBE0-D3(BJ) 2.0% on 52, r²SCAN-D4 2.6% on 52, B2GP-PLYP-D3(BJ) 1.4% on 52, CCSD(T) 0.7% on 52. Cases that ωB97M-V was probably fitted to don't count for it.", "On 16 measured thresholds of dissociative ionisation (of halomethanes, three hydrides and three carbonyls), ωB97M-V is off by a mean of 0.25 eV (2.1%), which passes the limit of 3% that was set beforehand, as do its trends. Its mean signed error is -2.1%, and its largest is 0.86 eV. Its differences between related molecules are 8% off, and 20 of the 21 that are clearly not zero have the right sign. The other methods' mean errors are PBE0-D3(BJ) 0.8% on 16, r²SCAN-D4 2.1% on 16, B2GP-PLYP-D3(BJ) 4.0% on 16, CCSD(T) 1.0% on 14.", "Vertical affinities and the other thresholds have no check of their own."], "check_of_the_search": "120 of these molecules, of up to 25 atoms, were drawn at random and calculated again from other starts, with twice the search. Of 63 main-group ones, 59 kept their ionisation energies and adiabatic affinity within 0.05 eV (about 0.5% of an ionisation energy), and in 1 a value changed by over 0.2 eV or only one search found the ion. Of 57 with a transition metal, 54 kept their ionisation energies and adiabatic affinity within 0.05 eV (about 0.5% of an ionisation energy), and in none a value changed by over 0.2 eV or only one search found the ion.", "check_in_a_second_code": "Psi4 1.11 repeated ωB97M-V's single points for 56 small molecules drawn at random, from its own first guess and with no search for the electronic state. Of 99 adiabatic ionisation energies and affinities, 88 agree within 0.02 eV (about 0.2% of an ionisation energy, or 1% of an affinity), and 9 differ by over 0.1 eV. In 8 of those Psi4's total energies are the higher, as they would be if it stopped in a higher state. The median difference is 0.3 meV. ", "ionisation": {"vertical_ionisation_energy": {"eV": {"ωB97M-V": 10.78, "PBE0-D3(BJ)": 10.65, "r²SCAN-D4": 10.53, "B2GP-PLYP-D3(BJ)": 10.89, "CCSD(T)": 10.93}, "agreement": "They agree on its sign, and span 0.40 eV (4% of ωB97M-V's).", "of_which_eV": {"spin–orbit": 0.0}}, "adiabatic_ionisation_energy": {"eV": {"ωB97M-V": 10.44, "PBE0-D3(BJ)": 10.31, "r²SCAN-D4": 10.22, "B2GP-PLYP-D3(BJ)": 10.54, "CCSD(T)": 10.61}, "agreement": "They agree on its sign, and span 0.39 eV (4% of ωB97M-V's).", "of_which_eV": {"zero-point": -0.05, "spin–orbit": 0.0}}, "the_ion's_relaxation_from_the_neutral's_structure_in_ωB97M-V_eV": -0.28, "the_orbital_that_is_emptied_in_ωB97M-V": {"percent_on": {"O 2p": 86, "C 2p": 9}, "rms_radius_Å": 1.3, "without_that_electron_it_is_a": "doublet"}}, "attachment": {"notes": ["At the neutral's structure, AcOH⁻ isn't bound in these calculations, so no vertical affinity is given.", "No form of AcOH⁻ was found that holds its electron and lies less than 1 eV above AcOH, in ωB97X-D3(BJ) and without zero-point energy."]}, "breaking": {"a_threshold_is": "The least energy that an electron has to bring, for two parts at rest in their lowest forms. An ion can appear later than that, since no barrier or rate of breaking is calculated, and attachment happens only at the molecule's resonances, which aren't calculated either. A negative threshold means that the step gives out energy. To break a bond into neutrals or an ion pair, an electron usually has to excite the molecule first, which can take several eV more than the energy given. Only the breaks that are listed were calculated, and another, such as one within a ligand or the loss of H2 or HX, may need less.", "breaks": [{"parts": [{"species": "HOCO", "name": "hydroxyformyl radical", "spins": {"HOCO": "doublet", "HOCO⁺": "singlet", "HOCO⁻": "singlet"}, "in_ωB97M-V_eV": {"adiabatic ionisation energy": 7.96, "adiabatic electron affinity": 1.52}}, {"species": "CH3", "name": "methyl radical", "spins": {"CH3": "doublet", "CH3⁺": "singlet", "CH3⁻": "singlet"}, "in_ωB97M-V_eV": {"adiabatic ionisation energy": 9.74, "adiabatic electron affinity": 0.05}}], "thresholds": [{"bond dissociation energy at 0 K": "AcOH → HOCO + CH3", "eV": {"ωB97M-V": 4.1, "PBE0-D3(BJ)": 3.99, "r²SCAN-D4": 3.77, "B2GP-PLYP-D3(BJ)": 3.96, "CCSD(T)": 4.04}, "agreement": "They agree on its sign, and span 0.33 eV (8% of ωB97M-V's).", "of_which_eV": {"zero-point": -0.31, "spin–orbit": 0.0}}, {"dissociative ionisation": "e⁻ + AcOH → HOCO⁺ + CH3 + 2 e⁻", "eV": {"ωB97M-V": 12.05, "PBE0-D3(BJ)": 12.08, "r²SCAN-D4": 11.89, "B2GP-PLYP-D3(BJ)": 11.94, "CCSD(T)": 12.04}, "agreement": "They agree on its sign, and span 0.19 eV (2% of ωB97M-V's).", "of_which_eV": {"zero-point": -0.29, "spin–orbit": 0.0}, "dissociation_energy_of_AcOH⁺_into_these_in_ωB97M-V_eV": 1.61}, {"dissociative ionisation": "e⁻ + AcOH → HOCO + CH3⁺ + 2 e⁻", "eV": {"ωB97M-V": 13.83, "PBE0-D3(BJ)": 13.98, "r²SCAN-D4": 13.92, "B2GP-PLYP-D3(BJ)": 13.74, "CCSD(T)": 13.85}, "agreement": "They agree on its sign, and span 0.24 eV (2% of ωB97M-V's).", "of_which_eV": {"zero-point": -0.27, "spin–orbit": 0.0}, "dissociation_energy_of_AcOH⁺_into_these_in_ωB97M-V_eV": 3.39}, {"dissociative attachment": "e⁻ + AcOH → HOCO⁻ + CH3", "eV": {"ωB97M-V": 2.58, "PBE0-D3(BJ)": 2.71, "r²SCAN-D4": 2.5, "B2GP-PLYP-D3(BJ)": 2.57, "CCSD(T)": 2.53}, "agreement": "They agree on its sign, and span 0.21 eV (8% of ωB97M-V's).", "of_which_eV": {"zero-point": -0.36, "spin–orbit": 0.0}}, {"dissociative attachment": "e⁻ + AcOH → HOCO + CH3⁻", "eV": {"ωB97M-V": 4.05, "PBE0-D3(BJ)": 4.06, "r²SCAN-D4": 3.9, "B2GP-PLYP-D3(BJ)": 4.01, "CCSD(T)": 3.99}, "agreement": "They agree on its sign, and span 0.16 eV (4% of ωB97M-V's).", "of_which_eV": {"zero-point": -0.34, "spin–orbit": 0.0}}, {"ion pair": "e⁻ + AcOH → HOCO⁺ + CH3⁻ + e⁻", "eV": {"ωB97M-V": 12.0, "PBE0-D3(BJ)": 12.15, "r²SCAN-D4": 12.02, "B2GP-PLYP-D3(BJ)": 11.99, "CCSD(T)": 11.99}, "agreement": "They agree on its sign, and span 0.16 eV (1% of ωB97M-V's).", "of_which_eV": {"zero-point": -0.32, "spin–orbit": 0.0}}]}, {"parts": [{"species": "CH3CO", "name": "acetyl radical", "spins": {"CH3CO": "doublet", "CH3CO⁺": "singlet", "CH3CO⁻": "singlet"}, "in_ωB97M-V_eV": {"adiabatic ionisation energy": 6.91, "adiabatic electron affinity": 0.39}}, {"species": "OH", "name": "hydroxyl radical", "spins": {"OH": "doublet", "OH⁺": "triplet", "OH⁻": "singlet"}, "in_ωB97M-V_eV": {"adiabatic ionisation energy": 12.98, "adiabatic electron affinity": 1.7}}], "thresholds": [{"bond dissociation energy at 0 K": "AcOH → CH3CO + OH", "eV": {"ωB97M-V": 4.66, "PBE0-D3(BJ)": 4.6, "r²SCAN-D4": 4.53, "B2GP-PLYP-D3(BJ)": 4.56, "CCSD(T)": 4.63}, "agreement": "They agree on its sign, and span 0.13 eV (3% of ωB97M-V's).", "of_which_eV": {"zero-point": -0.28, "spin–orbit": 0.0}}, {"dissociative ionisation": "e⁻ + AcOH → CH3CO⁺ + OH + 2 e⁻", "eV": {"ωB97M-V": 11.57, "PBE0-D3(BJ)": 11.65, "r²SCAN-D4": 11.59, "B2GP-PLYP-D3(BJ)": 11.49, "CCSD(T)": 11.56}, "agreement": "They agree on its sign, and span 0.16 eV (1% of ωB97M-V's).", "of_which_eV": {"zero-point": -0.24, "spin–orbit": 0.0}, "dissociation_energy_of_AcOH⁺_into_these_in_ωB97M-V_eV": 1.12}, {"dissociative ionisation": "e⁻ + AcOH → CH3CO + OH⁺ + 2 e⁻", "eV": {"ωB97M-V": 17.63, "PBE0-D3(BJ)": 17.56, "r²SCAN-D4": 17.52, "B2GP-PLYP-D3(BJ)": 17.49, "CCSD(T)": 17.55}, "agreement": "They agree on its sign, and span 0.14 eV (1% of ωB97M-V's).", "of_which_eV": {"zero-point": -0.32, "spin–orbit": 0.0}, "dissociation_energy_of_AcOH⁺_into_these_in_ωB97M-V_eV": 7.19}, {"dissociative attachment": "e⁻ + AcOH → CH3CO⁻ + OH", "eV": {"ωB97M-V": 4.26, "PBE0-D3(BJ)": 4.35, "r²SCAN-D4": 4.26, "B2GP-PLYP-D3(BJ)": 4.27, "CCSD(T)": 4.2}, "agreement": "They agree on its sign, and span 0.15 eV (4% of ωB97M-V's).", "of_which_eV": {"zero-point": -0.34, "spin–orbit": 0.0}}, {"dissociative attachment": "e⁻ + AcOH → CH3CO + OH⁻", "eV": {"ωB97M-V": 2.95, "PBE0-D3(BJ)": 3.03, "r²SCAN-D4": 2.91, "B2GP-PLYP-D3(BJ)": 2.82, "CCSD(T)": 2.85}, "agreement": "They agree on its sign, and span 0.21 eV (7% of ωB97M-V's).", "of_which_eV": {"zero-point": -0.28, "spin–orbit": 0.0}}, {"ion pair": "e⁻ + AcOH → CH3CO⁺ + OH⁻ + e⁻", "eV": {"ωB97M-V": 9.86, "PBE0-D3(BJ)": 10.08, "r²SCAN-D4": 9.98, "B2GP-PLYP-D3(BJ)": 9.75, "CCSD(T)": 9.78}, "agreement": "They agree on its sign, and span 0.33 eV (3% of ωB97M-V's).", "of_which_eV": {"zero-point": -0.24, "spin–orbit": 0.0}}]}, {"parts": [{"species": "OAc", "name": "the neutral radical of the acetato ligand", "spins": {"OAc": "doublet", "OAc⁺": "singlet", "OAc⁻": "singlet"}, "in_ωB97M-V_eV": {"adiabatic ionisation energy, to OAc⁺ (rearranged)": 7.61, "adiabatic electron affinity": 3.23}, "notes": ["OAc⁺ has 1 stretched or broken C–C bond (2.47 Å) and 1 new C–O contact at a bonding distance (1.56 Å).", "In the search's def2-SVP, the lowest form with the neutral's bonds is a triplet 3.3 eV higher, which may not be a minimum."]}, {"species": "H", "name": "hydrogen atom", "spins": {"H": "doublet", "H⁺": "singlet", "H⁻": "singlet"}, "in_ωB97M-V_eV": {"adiabatic ionisation energy": 13.45, "adiabatic electron affinity": 0.76}}], "thresholds": [{"bond dissociation energy at 0 K": "AcOH → OAc + H", "eV": {"ωB97M-V": 4.67, "PBE0-D3(BJ)": 4.42, "r²SCAN-D4": 4.24, "B2GP-PLYP-D3(BJ)": 4.52, "CCSD(T)": 4.67}, "agreement": "They agree on its sign, and span 0.43 eV (9% of ωB97M-V's).", "of_which_eV": {"zero-point": -0.41, "spin–orbit": 0.0}}, {"dissociative ionisation": "e⁻ + AcOH → OAc⁺ (rearranged) + H + 2 e⁻", "eV": {"ωB97M-V": 12.28, "PBE0-D3(BJ)": 12.3, "r²SCAN-D4": 12.26, "B2GP-PLYP-D3(BJ)": 12.14, "CCSD(T)": 12.32}, "agreement": "They agree on its sign, and span 0.18 eV (1% of ωB97M-V's).", "of_which_eV": {"zero-point": -0.31, "spin–orbit": 0.0}, "dissociation_energy_of_AcOH⁺_into_these_in_ωB97M-V_eV": 1.84}, {"dissociative ionisation": "e⁻ + AcOH → OAc + H⁺ + 2 e⁻", "eV": {"ωB97M-V": 18.12, "PBE0-D3(BJ)": 18.06, "r²SCAN-D4": 17.85, "B2GP-PLYP-D3(BJ)": 18.1, "CCSD(T)": 18.27}, "agreement": "They agree on its sign, and span 0.42 eV (2% of ωB97M-V's).", "of_which_eV": {"zero-point": -0.41, "spin–orbit": 0.0}, "dissociation_energy_of_AcOH⁺_into_these_in_ωB97M-V_eV": 7.68}, {"dissociative attachment": "e⁻ + AcOH → OAc⁻ + H", "eV": {"ωB97M-V": 1.44, "PBE0-D3(BJ)": 1.4, "r²SCAN-D4": 1.37, "B2GP-PLYP-D3(BJ)": 1.36, "CCSD(T)": 1.42}, "agreement": "They agree on its sign, and span 0.08 eV (6% of ωB97M-V's).", "of_which_eV": {"zero-point": -0.37, "spin–orbit": 0.0}}, {"dissociative attachment": "e⁻ + AcOH → OAc + H⁻", "eV": {"ωB97M-V": 3.91, "PBE0-D3(BJ)": 3.84, "r²SCAN-D4": 3.56, "B2GP-PLYP-D3(BJ)": 4.01, "CCSD(T)": 3.94}, "agreement": "They agree on its sign, and span 0.45 eV (12% of ωB97M-V's).", "of_which_eV": {"zero-point": -0.41, "spin–orbit": 0.0}}, {"ion pair": "e⁻ + AcOH → OAc⁺ (rearranged) + H⁻ + e⁻", "eV": {"ωB97M-V": 11.52, "PBE0-D3(BJ)": 11.71, "r²SCAN-D4": 11.58, "B2GP-PLYP-D3(BJ)": 11.63, "CCSD(T)": 11.59}, "agreement": "They agree on its sign, and span 0.19 eV (2% of ωB97M-V's).", "of_which_eV": {"zero-point": -0.31, "spin–orbit": 0.0}}]}, {"parts": [{"species": "CH2C(O)OH", "spins": {"CH2C(O)OH": "doublet", "CH2C(O)OH⁺": "singlet", "CH2C(O)OH⁻": "singlet"}, "in_ωB97M-V_eV": {"adiabatic ionisation energy, to CH2C(O)OH⁺ (rearranged)": 8.15, "adiabatic electron affinity": 1.75}, "notes": ["CH2C(O)OH⁺ has 1 stretched or broken C–O bond (2.34 Å) and 1 new C–O contact at a bonding distance (1.37 Å).", "In the search's def2-SVP, the lowest form with the neutral's bonds is a triplet 2.3 eV higher, which may not be a minimum."]}, {"species": "H", "name": "hydrogen atom", "spins": {"H": "doublet", "H⁺": "singlet", "H⁻": "singlet"}, "in_ωB97M-V_eV": {"adiabatic ionisation energy": 13.45, "adiabatic electron affinity": 0.76}}], "thresholds": [{"bond dissociation energy at 0 K": "AcOH → CH2C(O)OH + H", "eV": {"ωB97M-V": 4.18, "PBE0-D3(BJ)": 4.04, "r²SCAN-D4": 3.96, "B2GP-PLYP-D3(BJ)": 4.11, "CCSD(T)": 4.2}, "agreement": "They agree on its sign, and span 0.24 eV (6% of ωB97M-V's).", "of_which_eV": {"zero-point": -0.37, "spin–orbit": 0.0}}, {"dissociative ionisation": "e⁻ + AcOH → CH2C(O)OH⁺ (rearranged) + H + 2 e⁻", "eV": {"ωB97M-V": 12.33, "PBE0-D3(BJ)": 12.4, "r²SCAN-D4": 12.43, "B2GP-PLYP-D3(BJ)": 12.27, "CCSD(T)": 12.33}, "agreement": "They agree on its sign, and span 0.16 eV (1% of ωB97M-V's).", "of_which_eV": {"zero-point": -0.32, "spin–orbit": 0.0}, "dissociation_energy_of_AcOH⁺_into_these_in_ωB97M-V_eV": 1.89}, {"dissociative ionisation": "e⁻ + AcOH → CH2C(O)OH + H⁺ + 2 e⁻", "eV": {"ωB97M-V": 17.64, "PBE0-D3(BJ)": 17.68, "r²SCAN-D4": 17.57, "B2GP-PLYP-D3(BJ)": 17.69, "CCSD(T)": 17.8}, "agreement": "They agree on its sign, and span 0.23 eV (1% of ωB97M-V's).", "of_which_eV": {"zero-point": -0.37, "spin–orbit": 0.0}, "dissociation_energy_of_AcOH⁺_into_these_in_ωB97M-V_eV": 7.19}, {"dissociative attachment": "e⁻ + AcOH → CH2C(O)OH⁻ + H", "eV": {"ωB97M-V": 2.43, "PBE0-D3(BJ)": 2.4, "r²SCAN-D4": 2.37, "B2GP-PLYP-D3(BJ)": 2.4, "CCSD(T)": 2.44}, "agreement": "They agree on its sign, and span 0.07 eV (3% of ωB97M-V's).", "of_which_eV": {"zero-point": -0.39, "spin–orbit": 0.0}}, {"dissociative attachment": "e⁻ + AcOH → CH2C(O)OH + H⁻", "eV": {"ωB97M-V": 3.42, "PBE0-D3(BJ)": 3.46, "r²SCAN-D4": 3.28, "B2GP-PLYP-D3(BJ)": 3.6, "CCSD(T)": 3.48}, "agreement": "They agree on its sign, and span 0.32 eV (9% of ωB97M-V's).", "of_which_eV": {"zero-point": -0.37, "spin–orbit": 0.0}}, {"ion pair": "e⁻ + AcOH → CH2C(O)OH⁺ (rearranged) + H⁻ + e⁻", "eV": {"ωB97M-V": 11.57, "PBE0-D3(BJ)": 11.82, "r²SCAN-D4": 11.76, "B2GP-PLYP-D3(BJ)": 11.77, "CCSD(T)": 11.61}, "agreement": "They agree on its sign, and span 0.25 eV (2% of ωB97M-V's).", "of_which_eV": {"zero-point": -0.32, "spin–orbit": 0.0}}]}], "notes": ["In ωB97M-V the lowest dissociative ionisation here is e⁻ + AcOH → CH3CO⁺ + OH + 2 e⁻, at 11.57 eV. It's the lowest in the other methods too.", "In ωB97M-V the lowest dissociative attachment here is e⁻ + AcOH → OAc⁻ + H, at 1.44 eV. It's the lowest in the other methods too."]}, "structures": [{"species": "AcOH", "spin": "singlet", "in_ωB97X-D3(BJ)": {"parts": [{"part": "CH3", "count": 1, "distances_Å": {"C–H": [1.087, 1.092, 1.092]}, "Hirshfeld_charge_e": 0.09}, {"part": "C", "count": 1, "distances_Å": {"C–C": 1.503}, "Hirshfeld_charge_e": 0.19}, {"part": "OH", "count": 1, "distances_Å": {"C–O": 1.353, "O–H": 0.968}, "Hirshfeld_charge_e": 0.01}, {"part": "O", "count": 1, "distances_Å": {"C–O": 1.202}, "Hirshfeld_charge_e": -0.29}], "zero_point_energy_eV": 1.696, "harmonic_wavenumbers_cm⁻¹": "81 425 549 592 672 880 1011 1078 1225 1353 1429 1478 1484 1859 3088 3159 3201 3796", "atoms_Å": "C 0.000 0.000 0.000; C 1.446 0.397 -0.091; O 2.267 -0.671 0.038; O 1.865 1.512 -0.257; H -0.626 0.881 -0.121; H -0.190 -0.468 0.968; H -0.227 -0.736 -0.774; H 3.171 -0.332 -0.030"}}, {"species": "AcOH⁺", "spin": "doublet", "⟨S²⟩_in_ωB97M-V": 0.76, "starts_relaxed": {"by the learned potential": 48, "by DFT": 8}, "in_ωB97X-D3(BJ)": {"parts": [{"part": "CH3", "count": 1, "distances_Å": {"C–H": [1.09, 1.095, 1.095]}, "Hirshfeld_charge_e": 0.33, "Hirshfeld_spin": 0.09}, {"part": "C", "count": 1, "distances_Å": {"C–C": 1.49}, "Hirshfeld_charge_e": 0.31, "Hirshfeld_spin": 0.04}, {"part": "OH", "count": 1, "distances_Å": {"C–O": 1.282, "O–H": 0.978}, "Hirshfeld_charge_e": 0.24, "Hirshfeld_spin": 0.04}, {"part": "O", "count": 1, "distances_Å": {"C–O": 1.255}, "Hirshfeld_charge_e": 0.12, "Hirshfeld_spin": 0.82}], "zero_point_energy_eV": 1.644, "harmonic_wavenumbers_cm⁻¹": "114 364 468 552 671 872 996 1022 1203 1308 1406 1450 1451 1580 3057 3144 3186 3678", "atoms_Å": "C 0.000 0.000 0.000; C 1.483 -0.066 0.123; O 2.127 0.847 0.750; O 2.054 -1.047 -0.413; H -0.229 0.941 -0.512; H -0.398 0.019 1.020; H -0.396 -0.850 -0.556; H 3.097 0.726 0.774"}}], "run_times": ["ωB97X-D3(BJ) relaxations of a neutral species, with its vibrations, and its single points in four functionals and with spin–orbit coupling, and its ions at that structure, its Hartree–Fock orbitals and its dipole in small fields, in PySCF, 8 runs (1 to 8 atoms): 6 to 346 s each on 4 vCPUs (AMD EPYC).", "CCSD(T) in a quadruple-zeta basis, in PySCF, 8 runs (7 to 8 atoms): 26 to 250 s each on 8 vCPUs (AMD EPYC, Intel Xeon).", "search over the ions' shapes, conformers and spins, with the learned potential OrbMol-v2, 6 runs (4 to 8 atoms): 24 to 62 s each on 4 vCPUs (AMD EPYC).", "ωB97X-D3(BJ) relaxations of a cation, with its vibrations, and its single points in four functionals and with spin–orbit coupling, in PySCF, 8 runs (1 to 8 atoms): 4 to 314 s each on 4 vCPUs (AMD EPYC, Intel Xeon).", "ωB97X-D3(BJ) relaxations of an anion, in PySCF (8 atoms): 232 s on 4 vCPUs (AMD EPYC).", "search over shapes, conformers and spins, with the learned potential OrbMol-v2, 3 runs (4 to 7 atoms): 13 to 19 s each on 4 vCPUs (AMD EPYC).", "CCSD(T) in a quadruple-zeta basis, in PySCF, 15 runs (1 to 6 atoms): 4 to 239 s each on 4 vCPUs (AMD EPYC, Intel Xeon).", "ωB97X-D3(BJ) relaxations of an anion, with its vibrations, and its single points in four functionals and with spin–orbit coupling, in PySCF, 7 runs (1 to 7 atoms): 4 to 265 s each on 4 vCPUs (AMD EPYC, Intel Xeon)."]}